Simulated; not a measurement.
{"formula": "La3AsTe2", "space_group": "P-3m1", "property": "relaxed structure and formation energy", "method": {"name": "r²SCAN+rVV10", "program": "dft"}, "notes": ["A learned potential took the relaxation's first steps, and DFT finished it. No distortion of lower symmetry was looked for, except any that an order of spins or orbitals brings, so the crystal may be unstable against one.", "The values with spin–orbit coupling rest on a further run, with no atom moved. All the others leave it out.", "The hull is built from a list of measured and predicted phases of these elements, in the same method. Most of those were relaxed by a learned potential and then loosely by DFT, which in a few left the potential's cell as it was.", "The states at the Fermi level are averaged over about 0.1 eV.", "A label such as La1 counts that element's sites, in the structure's order.", "The formation energy is relative to double hcp La, grey As and trigonal Te."], "structure": {"cell": {"a": 4.469, "c": 11.175}, "sites": [["La", "1a", 0, 0, 0], ["La", "2d", "1/3", "2/3", 0.3535], ["As", "1b", 0, 0, 0.5], ["Te", "2d", "1/3", "2/3", 0.8271]], "relaxed_in": "r²SCAN+rVV10", "before_relaxation": {"source": "a calculated one from the Open Quantum Materials Database", "space_group": "P-3m1", "cell": {"a": 4.471, "c": 11.23}, "sites": [["La", "1a", 0, 0, 0], ["La", "2d", "1/3", "2/3", 0.3548], ["As", "1b", 0, 0, 0.5], ["Te", "2d", "1/3", "2/3", 0.8262]]}}, "values": {"formation_energy_eV_per_atom": -1.879, "energy_above_hull_meV_per_atom": 8, "cohesive_energy_eV_per_atom": 5.34, "band_gap_eV": 0.0, "states_at_fermi_level_per_eV_per_atom": 0.5, "unenhanced_sommerfeld_coefficient_mJ_per_K2_per_mol_of_atoms": 1.17, "density_g_per_cm3": 6.41, "volume_Å3_per_atom": 32.22, "magnetic_order": "none", "formation_energy_with_spin_orbit_eV_per_atom": -1.875, "band_gap_with_spin_orbit_eV": 0.0, "states_at_fermi_level_with_spin_orbit_per_eV_per_atom": 0.5, "dimensions_of_bonding": 3, "is_polar": false, "nearest_neighbours_Å": {"La–As": 3.06, "La–Te": 3.22}, "neighbours": {"La1": "6 Te at 3.22 Å [LaTe₆ octahedron]", "La2": "3 As at 3.06 Å and 3 Te at 3.28 Å [LaAs₃Te₃ octahedron, angles 86 to 94°]", "As": "6 La at 3.06 Å", "Te": "6 La (3 at 3.22 and 3 at 3.28 Å)"}, "lowest_mixture_of_other_formulas": [{"formula": "La4AsTe3", "space_group": "Cmmm", "share_of_atoms": 0.667, "formation_energy_eV_per_atom": -1.873, "structure_is_from": "Alexandria"}, {"formula": "La2AsTe", "space_group": "R-3m", "share_of_atoms": 0.333, "formation_energy_eV_per_atom": -1.906, "structure_is_from": "Alexandria"}], "energy_above_that_mixture_meV_per_atom": 6}, "notes_on_the_results": {"notes": ["Through its 6 Te, La1 shares edges with 12 La, and corners with 6 La (La–Te–La 179°). Through its 3 As and 3 Te, La2 shares edges with 12 La, and corners with 6 La (La–As/Te–La 179 to 180°).", "The crystal lies 8 meV per atom above another structure of this formula, one from Alexandria in space group C2/m. That structure has a formation energy of −1.887 eV per atom and 32.2 Å³ per atom, and is listed with 12 atoms in its primitive cell. On its own mesh of k-points, that structure's gap is zero in r²SCAN+rVV10.", "No lower state came from starting with parallel or opposed spins."], "on_the_method": {"known_error": "On compounds with a large volume per atom in our tests, it missed measured formation enthalpies by 0.06 eV per atom and volumes by 1.7% on average. Its competing phases and elements may have used any of our builds. Put on one zero, their energies agreed within 0.13 meV per atom in nine of ten, but about one magnetic run in fifty ended in another state."}}, "run_times": {"relaxation_and_ground_state": ["The learned potential PET-MAD, first guess at the structure, which DFT may not use (6 atoms): 16 s on 4 vCPUs (AMD EPYC).", "r²SCAN+rVV10 single point, 7 runs (6 atoms): from 10 s (243 k-points, spin-polarised, light settings) to 28 s (605 k-points) on 4 vCPUs (Intel Xeon), summing to 2.0 min.", "r²SCAN+rVV10 single point, 3 runs (12 atoms, 128 k-points, spin-polarised, light settings): 11 to 18 s each on 16 vCPUs (Intel Xeon), summing to 45 s.", "r²SCAN+rVV10 relaxation, 2 runs (6 atoms): 12 s (243 k-points, 4 steps) and 16 s (605 k-points, 3 steps) on 16 vCPUs (Intel Xeon).", "r²SCAN+rVV10 single point with band energies (6 atoms, 243 k-points, bands at 139 k-points): 9 s on 16 vCPUs (Intel Xeon).", "r²SCAN+rVV10 single point with density of states (6 atoms, 144 k-points, 1,152-point k-mesh for the density of states): 12 s on 16 vCPUs (Intel Xeon).", "r²SCAN+rVV10+SOC single point with density of states (6 atoms, 144 k-points, 1,152-point k-mesh for the density of states): 43 s on 16 vCPUs (Intel Xeon).", "Together these used 46 vCPU-minutes."]}}